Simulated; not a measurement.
{"material": "amorphous SiO₂/largely crystalline HfO₂ with an oxide layer of 75% Mg and 25% V", "family": "dipole layers between amorphous silica and largely crystalline hafnia", "design": {"dopant": "V", "codopant": "Mg", "share": 75}, "added_cations_1e14_per_cm2": {"Mg": 5.44, "V": 1.81}, "method": "Learned potentials made this structure. NEP89 quenched the two films, and PET-MAD relaxed them, and then, with every mass set to 25 u, melted the middle of the stack at 5000 K, held it at 3200 K for 4.5 ps, cooled it to 1400 K in 9 ps and then to 100 K, and relaxed it. r²SCAN at 500 eV (PAW, Γ point, dipole correction) then relaxed it for up to 12 steps, towards 0.12 eV/Å. Atoms tagged 0 stayed where the potentials put them, and those tagged 2 moved as one body. The undoped stacks' and crystalline oxides' values were calculated beforehand in the DFT code, with the same PAW files. A threshold shift is the vacuum step of a blank, which is the same stack with a layer of HfO₂, less this stack's.", "check_against_measurements": "This method missed its check: for six elements, differences between mean shifts were 0.32 V off, where 0.25 was allowed and predicting no change gives 0.44. That supports a large change's direction, and not its size. The other quantities are unchecked. No measured shift was compared for V.", "limits": "There is no silicon channel, gate metal or fixed charge, and the layer was put at the interface by hand. The potentials have no explicit long-range electrostatics. PET-MAD's energies favour large dipoles more than r²SCAN's do, so it probably exaggerates differences between layers. The slab's free faces can set its gap. The melt's height is fixed by an assumed volume for each oxide, which the added thickness mostly repeats.", "note": "This is one small glass. Its step scatters from glass to glass by 0.6 to 1.2 V, depending on the layer, so only the mean of many is a prediction. A state's shares are as the DFT code divides it among the atoms, and another division would give other shares.", "zero_of_the_shifts": "The blank only adds HfO₂ to HfO₂, which should shift nothing, yet its vacuum step lies 0.26 ± 0.05 V from that of the stack with no layer, for an unknown cause. So the zero of these shifts is unsure by about that much, and those from the blank were mostly more negative than the measured ones.", "threshold_shift_of_all_cells_V": {"mean": -0.298, "standard_error": 0.081, "cells": 127, "mean_from_the_stack_with_no_layer": -0.029}, "r2SCAN": {"vacuum_step_hafnia_less_silica_eV": -1.662, "slab_gap_eV": 2.197, "highest_filled_state_shares": {"O": 0.95, "Si": 0.04, "Hf": 0.0, "Mg": 0.02, "V": 0.0}, "lowest_empty_state_shares": {"O": 0.26, "Si": 0.01, "Hf": 0.02, "Mg": 0.0, "V": 0.7}, "threshold_shift_V": 0.043, "largest_force_left_eV_per_angstrom": 0.06, "dopants": {"Mg": {"effective_coordination_number": 3.83, "oxygen_bond_angstrom": 1.997, "share_of_its_oxygens_on_Si": 0.59, "share_of_its_oxygens_on_Hf": 0.59}, "V": {"effective_coordination_number": 4.14, "oxygen_bond_angstrom": 1.735, "share_of_its_oxygens_on_Si": 0.44, "share_of_its_oxygens_on_Hf": 0.44}}, "Si_O_Si_bridges": 38, "oxygens_on_one_Si": 20, "O_O_bonds": 0}, "structure_from_the_learned_potentials": {"cell_angstrom": [10.5, 10.5, 29.0], "elements": "O O O O O O Si Si O Si Si O Si Si O O O Si O O O O O Si O Si O O O O O O Si O O Si Si Si O Si O O O O Si O O O Si O O Si Si Si O Si O O O Si O Si O O O Si O O O Si O O O Hf O Hf O O Hf O O O O O Hf Hf O O O O O O Hf O Hf O O O O Hf O O O O O O Hf Hf Hf Hf O O Hf O O O Hf Hf O O O Hf O O O Hf Hf Hf O Hf O O O Hf Hf O O Hf O O O O O Hf Mg O O O V O Mg O O Mg V Mg Mg O O O O Mg O", "tags": "0100101101011100000011111000011001011101100101010000111000100011111111112112211222121222121121121111222111121211222221222121222221211211121121111111111111111111111", "positions_angstrom": [[6.141, 8.973, 7.556], [9.617, 3.772, 13.186], [9.391, 1.949, 9.316], [10.166, 5.298, 6.51], [1.016, 7.686, 10.09], [6.963, 2.756, 8.669], [8.342, 3.187, 9.458], [0.337, 8.622, 14.106], [1.742, 6.793, 5.738], [4.271, 8.725, 10.724], [8.683, 5.002, 7.116], [8.776, 0.37, 11.408], [8.087, 3.65, 12.645], [2.691, 10.359, 14.617], [5.403, 3.307, 6.711], [3.148, 7.397, 7.915], [1.824, 9.548, 8.239], [3.17, 6.574, 6.51], [3.683, 3.306, 8.689], [4.172, 9.455, 9.306], [2.885, 8.904, 11.551], [8.284, 0.478, 14.652], [9.323, 6.082, 11.273], [3.06, 3.714, 10.128], [4.449, 7.152, 10.416], [0.199, 6.823, 6.26], [8.494, 9.266, 6.832], [4.538, 7.1, 5.782], [6.724, 8.22, 5.261], [4.244, 4.693, 10.896], [7.325, 2.473, 13.444], [7.877, 6.436, 6.895], [0.592, 8.653, 8.826], [0.891, 4.584, 15.085], [10.077, 9.801, 9.31], [9.016, 0.41, 9.856], [1.62, 7.895, 11.622], [6.042, 8.18, 12.844], [7.638, 0.006, 9.07], [7.85, 6.214, 11.756], [4.978, 6.986, 13.27], [3.407, 5.007, 6.762], [8.854, 4.558, 8.69], [1.98, 6.404, 12.085], [5.357, 8.448, 6.199], [7.413, 5.098, 12.889], [4.016, 9.436, 6.541], [3.675, 3.067, 16.732], [8.147, 7.855, 6.05], [7.968, 3.675, 6.431], [6.979, 1.038, 6.723], [7.304, 10.127, 7.544], [4.153, 1.566, 16.439], [5.239, 5.785, 10.126], [3.639, 3.637, 13.415], [4.506, 4.257, 7.678], [0.11, 7.644, 7.662], [5.345, 5.358, 8.591], [7.481, 7.675, 12.354], [3.329, 9.028, 7.99], [9.567, 7.525, 5.282], [6.842, 2.643, 7.059], [8.063, 3.378, 11.036], [9.312, 8.649, 14.638], [1.105, 10.045, 14.478], [8.727, 9.795, 15.616], [1.664, 4.385, 10.008], [3.487, 9.076, 15.107], [6.745, 5.929, 10.581], [0.109, 3.362, 14.387], [0.443, 8.553, 12.5], [9.93, 2.445, 15.511], [10.338, 3.598, 23.737], [7.362, 2.107, 15.632], [5.085, 8.421, 17.384], [10.336, 10.288, 22.212], [5.086, 9.17, 21.924], [6.884, 5.378, 20.117], [5.016, 6.687, 19.66], [5.086, 6.448, 21.725], [5.087, 3.918, 21.915], [6.834, 3.599, 23.735], [7.133, 3.887, 16.359], [8.586, 9.173, 21.919], [4.965, 1.257, 19.634], [6.836, 5.037, 22.205], [10.338, 6.404, 23.677], [10.334, 1.155, 23.689], [3.113, 2.464, 19.598], [1.585, 9.168, 21.92], [10.438, 5.228, 20.09], [1.698, 10.225, 18.107], [1.585, 7.696, 23.309], [3.304, 7.706, 19.4], [3.645, 4.023, 18.435], [8.587, 3.923, 21.923], [7.869, 1.324, 17.426], [3.565, 6.201, 15.506], [6.714, 7.716, 19.273], [0.072, 8.975, 18.278], [5.094, 1.197, 21.728], [8.586, 6.451, 21.722], [3.333, 8.844, 23.739], [3.395, 10.449, 20.105], [5.135, 5.417, 18.127], [9.912, 10.151, 16.688], [7.03, 4.275, 18.276], [1.586, 2.449, 23.314], [8.67, 6.688, 19.615], [5.085, 7.697, 23.312], [3.352, 5.264, 20.125], [10.206, 0.043, 19.877], [10.338, 5.035, 22.206], [3.337, 6.402, 23.681], [1.59, 6.445, 21.723], [10.334, 8.846, 23.736], [3.336, 10.282, 22.211], [1.713, 6.07, 16.08], [6.835, 6.405, 23.68], [6.836, 8.846, 23.738], [8.587, 1.203, 21.728], [4.893, 7.696, 15.34], [1.588, 3.916, 21.919], [1.827, 4.997, 17.985], [3.337, 3.596, 23.736], [3.337, 5.034, 22.206], [8.585, 7.701, 23.307], [5.088, 2.451, 23.31], [3.339, 1.154, 23.68], [8.479, 1.188, 19.28], [1.582, 1.196, 21.731], [6.775, 0.325, 19.971], [6.76, 6.945, 16.297], [6.836, 10.288, 22.213], [1.605, 1.108, 19.582], [4.415, 0.624, 17.76], [1.21, 7.44, 17.634], [8.586, 2.45, 23.314], [0.468, 2.207, 18.363], [8.415, 3.11, 19.307], [6.84, 1.156, 23.688], [5.455, 1.5, 15.519], [3.341, 0.697, 13.367], [1.609, 6.458, 19.537], [0.533, 5.639, 10.747], [6.127, 8.965, 14.226], [10.492, 7.757, 19.898], [1.245, 2.487, 13.496], [2.831, 2.326, 12.863], [8.712, 8.156, 18.095], [10.137, 3.983, 18.596], [2.969, 2.397, 11.13], [5.493, 9.199, 11.667], [3.5, 9.357, 18.3], [6.881, 8.137, 17.434], [3.64, 5.599, 12.792], [7.662, 0.589, 12.847], [2.698, 0.985, 15.82], [1.055, 7.407, 14.824], [7.378, 9.469, 16.472], [8.745, 5.415, 18.119], [0.619, 1.25, 16.557], [5.538, 2.993, 18.919]]}, "structure_after_r2SCAN": {"cell_angstrom": [10.5, 10.5, 29.0], "elements": "O O O O O O Si Si O Si Si O Si Si O O O Si O O O O O Si O Si O O O O O O Si O O Si Si Si O Si O O O O Si O O O Si O O Si Si Si O Si O O O Si O Si O O O Si O O O Si O O O Hf O Hf O O Hf O O O O O Hf Hf O O O O O O Hf O Hf O O O O Hf O O O O O O Hf Hf Hf Hf O O Hf O O O Hf Hf O O O Hf O O O Hf Hf Hf O Hf O O O Hf Hf O O Hf O O O O O Hf Mg O O O V O Mg O O Mg V Mg Mg O O O O Mg O", "tags": "0100101101011100000011111000011001011101100101010000111000100011111111112112211222121222121121121111222111121211222221222121222221211211121121111111111111111111111", "positions_angstrom": [[6.141, 8.973, 7.556], [9.806, 3.949, 13.158], [9.391, 1.949, 9.316], [10.166, 5.298, 6.51], [1.029, 7.721, 10.108], [6.963, 2.756, 8.669], [8.353, 3.192, 9.459], [0.505, 8.761, 14.165], [1.742, 6.793, 5.738], [4.272, 8.76, 10.74], [8.683, 5.002, 7.116], [8.779, 0.394, 11.409], [8.256, 3.785, 12.646], [2.872, 10.522, 14.716], [5.403, 3.307, 6.711], [3.148, 7.397, 7.915], [1.824, 9.548, 8.239], [3.17, 6.574, 6.51], [3.683, 3.306, 8.689], [4.172, 9.455, 9.306], [2.886, 8.949, 11.562], [8.489, 0.66, 14.731], [9.337, 6.215, 11.174], [3.074, 3.733, 10.132], [4.463, 7.176, 10.463], [0.199, 6.823, 6.26], [8.494, 9.266, 6.832], [4.538, 7.1, 5.782], [6.724, 8.22, 5.261], [4.252, 4.726, 10.878], [7.537, 2.632, 13.515], [7.877, 6.436, 6.895], [0.592, 8.653, 8.826], [1.109, 4.752, 15.076], [10.077, 9.801, 9.31], [9.017, 0.41, 9.855], [1.62, 7.947, 11.64], [6.07, 8.283, 12.862], [7.638, 0.006, 9.07], [7.883, 6.314, 11.717], [5.012, 7.106, 13.363], [3.407, 5.007, 6.762], [8.854, 4.558, 8.69], [1.986, 6.452, 12.098], [5.357, 8.448, 6.199], [7.558, 5.216, 12.895], [4.016, 9.436, 6.541], [3.844, 3.289, 16.812], [8.147, 7.855, 6.05], [7.968, 3.675, 6.431], [6.979, 1.038, 6.723], [7.304, 10.127, 7.544], [4.327, 1.792, 16.497], [5.247, 5.814, 10.117], [3.753, 3.754, 13.41], [4.506, 4.257, 7.678], [0.11, 7.644, 7.662], [5.345, 5.358, 8.591], [7.48, 7.766, 12.306], [3.329, 9.028, 7.99], [9.567, 7.525, 5.282], [6.842, 2.643, 7.059], [8.15, 3.433, 11.052], [9.502, 8.806, 14.765], [1.307, 10.171, 14.49], [8.924, 9.987, 15.702], [1.67, 4.392, 10.036], [3.678, 9.275, 15.285], [6.741, 5.942, 10.604], [0.278, 3.55, 14.394], [0.487, 8.627, 12.559], [10.068, 2.686, 15.548], [10.518, 3.871, 23.815], [7.567, 2.322, 15.705], [5.27, 8.635, 17.478], [10.516, 10.562, 22.289], [5.267, 9.444, 22.002], [7.069, 5.642, 20.191], [5.192, 6.944, 19.729], [5.266, 6.722, 21.803], [5.267, 4.192, 21.993], [7.015, 3.872, 23.812], [7.322, 4.087, 16.447], [8.766, 9.447, 21.997], [5.148, 1.497, 19.703], [7.016, 5.31, 22.283], [10.519, 6.678, 23.755], [10.514, 1.428, 23.766], [3.29, 2.708, 19.67], [1.766, 9.442, 21.998], [10.609, 5.482, 20.17], [1.874, 10.471, 18.184], [1.766, 7.97, 23.386], [3.475, 7.958, 19.466], [3.829, 4.26, 18.509], [8.768, 4.197, 22.0], [8.087, 1.542, 17.502], [3.737, 6.403, 15.747], [6.905, 7.983, 19.372], [0.265, 9.202, 18.352], [5.274, 1.471, 21.805], [8.767, 6.724, 21.8], [3.514, 9.118, 23.817], [3.574, 10.698, 20.178], [5.319, 5.659, 18.213], [10.11, 10.373, 16.759], [7.199, 4.527, 18.348], [1.767, 2.723, 23.391], [8.852, 6.934, 19.694], [5.266, 7.971, 23.389], [3.538, 5.519, 20.196], [10.393, 0.29, 19.971], [10.519, 5.308, 22.283], [3.517, 6.675, 23.758], [1.771, 6.719, 21.8], [10.515, 9.119, 23.814], [3.516, 10.556, 22.288], [1.866, 6.236, 16.163], [7.016, 6.678, 23.758], [7.017, 9.12, 23.815], [8.768, 1.476, 21.806], [5.067, 7.863, 15.446], [1.768, 4.19, 21.996], [1.983, 5.204, 18.074], [3.518, 3.869, 23.814], [3.518, 5.308, 22.284], [8.766, 7.974, 23.385], [5.268, 2.724, 23.388], [3.519, 1.427, 23.758], [8.674, 1.442, 19.364], [1.763, 1.47, 21.808], [6.962, 0.586, 20.049], [6.946, 7.139, 16.426], [7.017, 10.562, 22.29], [1.789, 1.347, 19.663], [4.59, 0.864, 17.83], [1.371, 7.653, 17.698], [8.767, 2.724, 23.392], [0.622, 2.442, 18.454], [8.58, 3.358, 19.386], [7.021, 1.429, 23.766], [5.646, 1.73, 15.594], [3.533, 0.822, 13.444], [1.788, 6.698, 19.609], [0.559, 5.672, 10.773], [6.253, 9.077, 14.237], [10.687, 8.007, 19.979], [1.379, 2.583, 13.562], [2.959, 2.416, 12.907], [8.895, 8.397, 18.175], [10.303, 4.226, 18.69], [3.02, 2.441, 11.172], [5.462, 9.268, 11.696], [3.672, 9.598, 18.338], [7.066, 8.367, 17.528], [3.702, 5.712, 12.746], [7.836, 0.741, 12.938], [2.869, 1.196, 15.877], [1.265, 7.561, 14.868], [7.55, 9.674, 16.523], [8.921, 5.664, 18.197], [0.762, 1.515, 16.652], [5.711, 3.238, 19.001]]}, "run_times": ["melt and quench of 2 cells with the learned potential PET-MAD, 64 runs (163 atoms): 3,228 to 6,364 s each on 4 vCPUs (AMD EPYC, Intel Xeon).", "r²SCAN relaxation, 128 runs (163 atoms): 107 to 753 s each on 16 vCPUs (AMD EPYC, Intel Xeon).", "HSE06 single point, 4 runs (163 atoms): 547 to 902 s each on 16 vCPUs (AMD EPYC, Intel Xeon)."]}